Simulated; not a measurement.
{"formula": "InAl4S7", "space_group": "Pmn2_1", "property": "band gap", "method": {"name": "HSE06, without phonons or spin–orbit coupling", "program": "dft", "known_error": "We have no test on such magnets, and in our tests on 44 magnetic insulators of 3d metals HSE06 missed the measured gap by 0.7 eV on average."}, "notes": ["Whether the gap is direct is judged in the zone of the magnetic cell, which is twice as large as the crystal's primitive cell and folds its bands.", "HSE06 with spin–orbit coupling isn't set up here for magnets.", "Spin–orbit coupling, which is left out, may change this gap.", "The remaining notes are on the crystal's structure and ground state.", "r²SCAN can choose the wrong magnetic order, or give one to a crystal that really has none."], "structure": {"cell": {"a": 15.118, "b": 6.391, "c": 6.035}, "sites": [["In", "2a", 0, 0.0629, 0], ["Al", "4b", 0.1238, 0.3432, 0.4881], ["Al", "4b", 0.2446, 0.8214, 0.496], ["S", "2a", 0, 0.16, 0.5776], ["S", "4b", 0.1233, 0.6673, 0.6066], ["S", "4b", 0.126, 0.3202, 0.1105], ["S", "4b", 0.2448, 0.1621, 0.6153]], "relaxed_in": "r²SCAN", "starting_structure": "a calculated one from the Alexandria database"}, "values": {"band_gap_eV": 1.41, "gap_type": "indirect, but nearly direct", "least_direct_gap_eV": 1.44, "band_gap_with_spin_orbit_eV": null, "sizes_of_the_largest_moments_within_atomic_spheres_μB": {"In": 0.22}}, "ground_state": {"method": "r²SCAN", "program": "dft", "energy_above_hull_meV_per_atom": 69, "band_gap_eV": 1.02, "magnetic_order": "antiferromagnetic"}, "run_times": {"this_property": ["HSE06 single point with band energies (48 atoms, 4 k-points, bands at 7 k-points, spin-polarised): 98 s on 32 vCPUs (AMD EPYC)."]}}